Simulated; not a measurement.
{"property": "migration barrier of a dopant or an impurity", "host": "GeO2", "host_structure": "α-quartz", "guest": "Al", "defect": "interstitial Al", "charge": 3, "unpaired_electrons": 0, "choice_of_charge": "A rough first look in r²SCAN tried the charges +3 and +1. This one was taken as the lowest of those over part of the gap. It needn't be the stable one at a given Fermi level.", "definition": "The highest point of the lowest path that was found on which the guest can travel without end in at least one direction, counted from the defect's lowest form (a form is a relaxed local minimum), at a fixed charge and spin. As for diffusion in equilibrium, the path needn't pass through that form, though a guest that starts there has to get out of it first. The guest may take a host atom's site while that atom stays beside it (within 3.3 Å for the lowest form, unless the path has a lower one, and about 4.7 Å on the way, or 0.3 Å more in the larger cell). It leaves out the energy to form the defect, and any trapping at others.", "method": "Plane-wave PAW DFT in our DFT code, on the host's r²SCAN lattice, with the supercell fixed and all atoms free. Forms were relaxed from many starts and joined by climbing-image elastic bands, in r²SCAN at 420 eV, in 72 sites with one mean-value k-point. The search then went on from its low forms and hops in 243 sites with the Γ point. In all it took 118 relaxations and 84 bands in r²SCAN. r²SCAN's barrier is from single points on the deciding structures, at 520 eV with one mean-value k-point. HSE06's adds to each of those the change from r²SCAN to HSE06 in the 72-site cell, where both relaxed the forms and the bands. HSE06 had no search of its own. The barrier has no spin polarisation. Single points at 420 eV, with the searches' k-points, then tested the lowest form and the highest saddle against r²SCAN's triplet and, if that lay under 2.5 eV above, against a start with opposite spins. Warnings about magnetism can come from those. A charged cell has a uniform background, and no correction, which would nearly cancel in a barrier. There is no zero-point, thermal, spin–orbit or added dispersion term.", "known_errors": "Against measured barriers of interstitials, r²SCAN missed 13 in covalent semiconductors, mostly silicon, by 0.11 eV on average (at worst 0.75 too low); 5 of H, Li and He in TiO₂, SnO₂ and In₂O₃ by 0.42 eV on average (at worst 1.15 too low); and 10 loosely measured ones, most in nitrides, by 0.43 eV on average (at worst 1.15 too low). HSE06 did about as well. None was of a halogen or in HfO₂, ZrO₂ or Al₂O₃, and a measured barrier can include trapping or be along a harder direction. The search can miss a lower form or path. A second one, with other random starts and twice the effort, moved 3 of 97 barriers by over 0.1 eV. VASP, on the same structures, came within 0.02 eV of 18 r²SCAN barriers of closed-shell defects in hosts with a gap, on average, and 0.11 at worst.", "migration_barrier_eV": {"r2SCAN": 0.4, "HSE06": 0.41}, "r2SCAN_barrier_is_for_travel": "along [0 0 1]", "directions": {"about": "These are r²SCAN's as relaxed, and those by extent count from form A. Directions and planes are in the conventional cell, and stand for their equivalents, which together may span more dimensions than one path does. All but the lowest had a lighter search, and so are upper bounds.", "r2SCAN_barriers_by_extent_of_travel_eV": {"along [0 0 1]": 0.4, "in all three dimensions": 1.36}}, "path": {"about": "Structures and energies here are r²SCAN's as relaxed, before the final single points, and energies count from form A. A letter stands for all of a form's copies by symmetry, and a hop may be taken either way. Up to five of the lowest forms are listed, with those on the path. Other atoms than those named may lie well off their sites.", "forms": {"A": {"r2SCAN_energy_eV": 0.0, "is": "Al between the sites. Nearest to the guest are 4 O at 1.80 Å."}, "B": {"r2SCAN_energy_eV": 0.14, "is": "Al between the sites. Nearest to the guest are 5 O at 1.83 to 1.92 Å."}, "C": {"r2SCAN_energy_eV": 0.15, "is": "Al between the sites. Nearest to the guest are 6 O at 1.94 to 2.00 Å."}, "D": {"r2SCAN_energy_eV": 0.39, "is": "Al between the sites. Nearest to the guest are 4 O at 1.79 to 1.84 Å."}, "E": {"r2SCAN_energy_eV": 0.43, "is": "Al between the sites. Nearest to the guest are 5 O at 1.76 to 2.07 Å."}}, "hops": [{"hop": 1, "between": ["A", "A"], "largest_moves": "Al by 1.9 Å", "r2SCAN_energies_along_it_eV": [0.0, 0.14, 0.4, 0.4, 0.25, 0.08, 0.0], "is_the_highest": true}], "a_sequence_of_hops_that_repeats": [1], "at_the_highest_saddle": "Nearest to the guest are 4 O at 1.79 to 1.89 Å."}, "r2SCAN_as_relaxed_by_sites_in_the_supercell_eV": {"72": 0.38, "243": 0.4, "72, for the larger cell's form and saddle": 0.38}, "structures": {"about": "The cells are the host's r²SCAN ones. The atoms are those within 4.5 Å of the guest, in Å from it, as r²SCAN relaxed them. The saddle needn't lie beside the lowest form.", "space_group": "P3_121 (152)", "conventional_cell_ang": [[4.986, 0.0, 0.0], [-2.493, 4.318, 0.0], [0.0, 0.0, 5.677]], "supercell_ang": [[-7.48, 12.955, 0.0], [-7.48, -12.955, 0.0], [0.0, 8.637, 17.032]], "lowest_form": ["Al 0.00 0.00 0.00", "O 0.29 -1.67 -0.59", "O -1.59 -0.58 0.59", "O 1.12 0.88 1.10", "O 0.20 1.41 -1.10", "Ge -1.35 -2.33 0.00", "Ge 1.37 2.37 0.00", "O -1.86 0.30 -2.38", "O 1.19 -1.46 2.38", "Ge 2.35 -0.23 1.98", "Ge -1.38 1.91 -1.98", "O 3.24 -0.55 0.53", "O -2.10 2.53 -0.53", "Ge 1.33 -2.46 -1.97", "Ge -2.80 -0.07 1.97", "O 1.12 -1.32 -3.25", "O -1.71 0.31 3.25", "O -2.13 -2.77 -1.44", "O -1.33 -3.23 1.44", "O -1.28 2.84 2.37", "O 3.10 0.31 -2.37", "O 2.94 2.52 -0.59", "O 0.71 3.81 0.60", "O 2.90 -2.72 -1.31", "O -3.80 1.15 1.31", "Ge 3.88 -2.11 0.01", "Ge -3.77 2.30 -0.01", "Ge 2.20 -0.06 -3.83", "Ge -1.16 1.88 3.84"], "highest_saddle": ["Al 0.00 0.00 0.00", "O 1.03 1.42 0.39", "O -1.78 -0.22 -0.06", "O 0.08 -1.33 -1.25", "O 0.96 -0.79 1.43", "O 0.04 1.75 -1.91", "Ge -1.66 -1.88 -0.89", "Ge 2.35 0.39 1.19", "Ge 1.08 2.76 -0.91", "O -1.86 0.76 2.42", "O 3.15 -0.07 -0.26", "Ge -3.05 0.37 1.21", "O -1.69 -2.87 0.50", "Ge 1.08 -1.99 -2.71", "Ge 1.00 -1.97 2.91", "Ge -1.50 2.22 -2.71", "O -2.16 0.69 -3.18", "O -2.29 2.93 -1.32", "O -1.51 3.30 1.57", "O -2.37 -2.26 -2.37", "O 2.67 -2.22 -2.10", "Ge -1.36 2.35 3.03", "O 0.30 2.13 3.49", "O 3.03 0.82 2.66", "Ge 3.71 -1.66 -0.80", "O 0.87 -0.87 -4.00", "O 0.43 -3.49 2.33", "O 2.71 2.95 -1.39", "O 0.49 4.22 -0.25", "Ge -0.57 -4.13 1.05", "O -4.03 1.58 0.50", "O 2.92 0.74 -3.18", "O 0.15 -1.24 4.21", "O 3.45 -2.68 0.58", "O -4.01 -1.00 1.59", "O 0.44 -4.42 -0.33"]}, "warnings_in_any_run_including_those_set_aside": {"cutoff_below_recommended": "The cutoff of 420 eV is below the recommended 500 eV.", "neb_end_point": "The first end point is at least 0.055 eV higher than another geometry on the same side of the energy maximum, so the barrier from this end point is underestimated.", "lost_moment": "An atom or the cell lost its initial magnetic moment."}, "run_times": ["a first look at one charge, with several r²SCAN relaxations side by side, in our DFT code (73 atoms): 126 s on 16 vCPUs (AMD EPYC).", "a stretch of the search, which is many r²SCAN relaxations and elastic bands, in our DFT code, 2 runs (73 to 244 atoms): 2,804 to 5,492 s each on 16 vCPUs (AMD EPYC).", "r²SCAN single point, in our DFT code, 2 runs (73 atoms): 17 to 18 s each on 16 vCPUs (AMD EPYC).", "r²SCAN single point, at the higher cutoff and on the finer mesh, in our DFT code, 3 runs (244 atoms): 69 to 81 s each on 16 vCPUs (AMD EPYC).", "relaxations in r²SCAN and then in HSE06, in our DFT code, 2 runs (73 atoms): 65 to 66 s each on 16 vCPUs (AMD EPYC).", "elastic bands in r²SCAN and then in HSE06, with their ends' relaxations, in our DFT code (73 atoms): 315 s on 16 vCPUs (AMD EPYC).", "HSE06 single point, in our DFT code (73 atoms): 48 s on 16 vCPUs (AMD EPYC).", "r²SCAN single points that test a closed shell against spin-polarised states, in our DFT code, 3 runs (73 to 244 atoms): 35 to 166 s each on 16 vCPUs (AMD EPYC)."]}